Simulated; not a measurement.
{"formula": "Y5Pt2Ag", "space_group": "I4/mcm", "property": "magnetic ground state among collinear orders", "method": {"name": "r²SCAN", "program": "dft", "known_error": "On metals with no moment on V to Ni or in an f shell in our tests, it told rightly whether a magnet has a net moment or is an antiferromagnet in 4 of 7, gave moments to 7 of 18 that have no magnetic order, and made weak magnets' moments several times too large. Its competing phases and elements may have used any of our builds. Put on one zero, their energies agreed within 0.13 meV per atom in nine of ten, but about one magnetic run in fifty ended in another state."}, "notes": ["The moments are spins alone, and a site's is that within a sphere whose radius is about 0.4 of its atom's shortest bond.", "A label such as Y1 counts that element's sites, in the structure's order.", "The values with spin–orbit coupling rest on a further run, with no atom moved and the spins started along c. All the others leave it out."], "caution": "Some of these results are doubtful; see the notes after them.", "structure": {"cell": {"a": 7.837, "c": 13.206}, "sites": [["Y", "4c", 0, 0, 0], ["Y", "16l", 0.1599, 0.6599, 0.1386], ["Pt", "8h", 0.3624, 0.8624, 0], ["Ag", "4a", 0, 0, 0.25]], "relaxed_in": "r²SCAN", "starting_structure": "a calculated one from the Alexandria database"}, "values": {"magnetic_order": "ferromagnetic", "kind_of_order_is_decided_in_this_method": true, "net_moment_μB_per_formula_unit": 0.68, "magnetisation_T": 0.039, "site_moments_μB": {"Y1": 0.08, "Y2": 0.04}, "spin_polarisation_at_fermi_level_percent": -2, "with_spin_orbit": {"net_spin_moment_μB_per_formula_unit": 0.48}, "without_it_on_the_same_k_points": {"net_spin_moment_μB_per_formula_unit": 0.58}, "list_of_orders": [{"order": "parallel spins", "energy_meV_per_magnetic_atom": 0}, {"order": "no moments", "energy_meV_per_magnetic_atom": 11.9}]}, "ground_state": {"method": "r²SCAN", "program": "dft", "energy_above_hull_meV_per_atom": 26}, "notes_on_the_results": {"notes": ["By their coarse meshes of k-points, the list's energies can be several meV off.", "The polarisation is averaged over about 0.1 eV, and is negative since it favours the minority spin.", "DFT often gives a metal weak moments that the real one lacks, so this one's may not be real.", "This is the lowest state found from eight collinear starts. The list's distances and energies, per magnetic atom, are from rougher runs with fewer k-points, on the structure relaxed from parallel spins. With the two compared states relaxed and with the full k-points, the best other state lies 13.3 meV per magnetic atom higher. Most of the moment lies outside the spheres of the atoms that count as magnetic, so these energies aren't couplings between those atoms' spins. The atoms that count as magnetic here are 1/5 of the Y."]}}